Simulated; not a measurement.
{"formula": "GdBiCu2O2Se2", "space_group": "P4mm", "property": "orbital make-up of the electronic states", "method": {"name": "r²SCAN, with Löwdin's projections of the states", "program": "our DFT code", "known_error": "In our tests on 61 crystals, our DFT code and VASP agreed within 0.05 eV on a centre and 1 point on a share nine times in ten, but another choice of orbitals often changes a share by 10 to 60% of itself, and typically moves a centre by 0.1 eV, or by 0.3 for an early metal's d and 0.7 for a metal's p."}, "notes": ["Our DFT code projects the states on free atoms' orbitals, made orthogonal by Löwdin's method, and our own script averages over energy, so counts and shares are approximate.", "A shell's centre is the mean energy of the middle 80% of its filled states, over all its element's atoms, and its marks are the means around their 10% and 90% points. Its count includes its share of the bonds, so a formally empty shell has one too.", "What a shell has below the lowest energy that is counted, as in the 2s bands of N, O and F, is left out, so its count can be short.", "r²SCAN puts Gd's filled 4f states about 3 eV too high, and its empty ones too low.", "Energies are from the valence-band top, and states are counted down to −12 eV, or −17 for Bi 6s. A shell may have gaps between its marks, so its centre is a mean and needn't be a level. Weight in a distant band can pull a mark far out, and the centre too.", "The shares of the highest filled and the lowest empty state are means over any states that are degenerate with them. Those within 0.3 eV can differ, since a flatter band nearby can outweigh that state.", "The rest of the states lies in shells that aren't named, such as most elements' outer s, or in no orbital, as between the atoms. Most metals' empty p shells aren't projected on, so their neighbours' counts and shares take in part of that weight.", "The d shell of Gd is wide enough to take in part of the neighbours' states, so its weight in the filled states can be too high.", "These states are calculated without spin–orbit coupling, which would split Bi 6p, Gd 4f and Se 4p, and could mix or swap the make-up of the band edges.", "The remaining notes are on the crystal's structure and ground state.", "r²SCAN binds monovalent Cu in oxides too weakly against divalent Cu and the metal, by about 0.1 eV for each Cu atom in our test against measurement. So it makes Cu₂O unstable against CuO and Cu, though the real one is stable.", "The ground state's two gaps alone don't show whether spin–orbit coupling has inverted the bands.", "With spin–orbit coupling a gap in r²SCAN is usually too narrow, unless the bands are inverted, so it needn't be nearer the real one than the gap without.", "r²SCAN can choose the wrong magnetic order, or give one to a crystal that really has none."], "structure": {"cell": {"a": 3.911, "c": 8.881}, "sites": [["Gd", "1a", 0, 0, 0], ["Bi", "1b", 0.5, 0.5, 0.2722], ["Cu", "2c", 0.5, 0, 0.6472], ["O", "2c", 0.5, 0, 0.1363], ["Se", "1a", 0, 0, 0.4755], ["Se", "1b", 0.5, 0.5, 0.8259]], "relaxed_in": "r²SCAN", "starting_structure": "a calculated one from the Open Quantum Materials Database"}, "values": {"filled_shells": {"Gd 5d": {"electrons_per_atom": 1.3, "centre_eV": -4.34, "lower_mark_eV": -6.2, "upper_mark_eV": -1.4}, "Gd 4f": {"electrons_per_atom": 7.1, "centre_eV": -4.91, "lower_mark_eV": -5.2, "upper_mark_eV": -4.4}, "Bi 6s": {"electrons_per_atom": 1.8, "centre_eV": -10.02, "lower_mark_eV": -11.7, "upper_mark_eV": -3.1}, "Bi 6p": {"electrons_per_atom": 1.5, "centre_eV": -5.13, "lower_mark_eV": -6.4, "upper_mark_eV": -1.9}, "Cu 3d": {"electrons_per_atom": 9.8, "centre_eV": -1.99, "lower_mark_eV": -3.6, "upper_mark_eV": -0.8}, "O 2p": {"electrons_per_atom": 4.9, "centre_eV": -4.35, "lower_mark_eV": -6.5, "upper_mark_eV": -2.9}, "Se 4p": {"electrons_per_atom": 4.9, "centre_eV": -3.5, "lower_mark_eV": -5.7, "upper_mark_eV": -0.6}}, "shares_within_0.3_eV_of_the_valence_band_top_percent": {"Se 4p": 46, "Cu 3d": 43, "Bi 6p": 3, "O 2p": 2, "Gd 5d": 2, "Bi 6s": 1, "the rest": 3}, "shares_within_0.3_eV_of_the_conduction_band_bottom_percent": {"Bi 6p": 57, "Se 4p": 7, "Cu 3d": 4, "Bi 6s": 2, "O 2p": 2, "Gd 5d": 1, "the rest": 27}, "shares_of_the_highest_filled_state_percent": {"Se 4p": 50, "Cu 3d": 41, "Bi 6p": 4, "O 2p": 3, "Gd 5d": 2, "the rest": 1}, "shares_of_the_lowest_empty_state_percent": {"Bi 6p": 59, "Cu 3d": 4, "Se 4p": 4, "Bi 6s": 2, "the rest": 29}}, "ground_state": {"method": "r²SCAN", "program": "our DFT code", "energy_above_hull_meV_per_atom": 21, "magnetic_order": "antiferromagnetic"}, "notes_on_the_results": {"notes": ["The remaining notes are on the crystal's structure and ground state.", "At its size, the gap in r²SCAN is typically 20 to 40% too narrow, by our tests, and can be under half the real one."]}, "run_times": {"this_property": ["Our DFT code, r²SCAN single point with density of states (16 atoms, 144 k-points, 700-point k-mesh for the density of states, spin-polarised): 2.7 min on 16 vCPUs (Intel Xeon)."]}}